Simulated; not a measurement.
{"formula": "InSiS3", "space_group": "P-31m", "property": "vacancy", "of": {"defect": "S vacancy", "charge": 0}, "method": {"name": "r²SCAN+rVV10 supercell, relaxed in a fixed cell", "program": "dft", "known_error": "In 25 pure metals the vacancy's energy was 0.3 eV from the measured one on average and up to 1.1 eV off, and five vacancies other than O's in compounds with a gap were 0.2 to 1.1 eV too low; no alloy or metallic compound was checked, and of magnetic compounds only two oxides, whose O vacancies were 0.3 and 0.9 eV too high."}, "notes": ["It is in a supercell of 60 atoms that repeats every 10.8 Å.", "In the compound the chemical potential of S is at most its element's, and wherever it is lower, the vacancy costs less by as much.", "Only the neutral defect was calculated, though in a crystal with a gap a charged one may cost less.", "The remaining notes are on the crystal's structure and ground state.", "The gap in r²SCAN+rVV10 is typically 20 to 30% too narrow, by our tests."], "structure": {"cell": {"a": 6.209, "c": 6.546}, "sites": [["In", "2c", "1/3", "2/3", 0], ["Si", "2e", 0, 0, 0.1721], ["S", "6k", 0.3324, 0, 0.2568]], "relaxed_in": "r²SCAN+rVV10", "starting_structure": "a calculated one from the Alexandria database"}, "values": {"formation_energy_with_its_atom_put_in_its_element_eV": 2.84, "the_same_with_no_atom_moved_eV": 3.11, "element_as": "orthorhombic S₈ (space group Fddd)", "change_of_net_moment_muB": 0.0}, "ground_state": {"method": "r²SCAN+rVV10", "program": "dft", "energy_above_hull_meV_per_atom": 0, "magnetic_order": "none"}, "notes_on_the_results": {"notes": ["Relaxing moves the nearest atom, Si, by 0.34 Å inwards.", "The crystal's gap in r²SCAN+rVV10 is 1.62 eV, and the vacancy leaves 2.0 electrons in it, about 0.4 eV above the valence band.", "A learned potential (PET-OMat) gave DFT its first guess. It also pushed the atoms around this vacancy to look for other minima, and the lowest that it reached in that way led DFT to the same energy as another starting structure. From the undistorted crystal, DFT reached the same energy."]}, "run_times": {"this_property": ["The learned potential PET-OMat, relaxations of a supercell with a vacancy (59 atoms, 1 defect position): 39 s on 16 vCPUs (AMD EPYC).", "r²SCAN+rVV10 relaxation in a fixed cell, 4 runs (9 k-points): from 29 s (60 atoms, 5 steps) to 60 s (59 atoms, 10 steps) on 16 vCPUs (Intel Xeon), summing to 2.8 min.", "r²SCAN+rVV10 single point, 8 runs (59 atoms): from 16 s (9 k-points) to 52 s (9 k-points, spin-polarised) on 16 vCPUs, summing to 4.8 min.", "r²SCAN+rVV10 single point, 2 runs (10 atoms): 7 s (54 k-points) and 9 s (108 k-points) on 4 vCPUs.", "Together these used 2.2 vCPU-hours.", "Its runs, timed or not, include those on the perfect crystal, but not any shared ones behind its element's energy."]}}